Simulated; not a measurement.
{"formula": "C8H6ClN2S2", "space_group": "P2_1", "property": "orbital make-up of the electronic states", "method": {"name": "r²SCAN+rVV10, with Löwdin's projections of the states", "program": "our DFT code", "known_error": "In our tests on 61 crystals, our DFT code and VASP agreed within 0.05 eV on a centre and 1 point on a share nine times in ten, but another choice of orbitals often changes a share by 10 to 60% of itself, and typically moves a centre by 0.1 eV, or by 0.3 for an early metal's d and 0.7 for a metal's p."}, "notes": ["Our DFT code projects the states on free atoms' orbitals, made orthogonal by Löwdin's method, and our own script averages over energy, so counts and shares are approximate.", "A shell's centre is the mean energy of the middle 80% of its filled states, over all its element's atoms, and its marks are the means around their 10% and 90% points. Its count includes its share of the bonds, so a formally empty shell has one too.", "Energies are from the valence-band top, and states are counted down to −12 eV. A shell may have gaps between its marks, so its centre is a mean and needn't be a level. Weight in a distant band can pull a mark far out, and the centre too.", "The shares of the highest filled and the lowest empty state are means over any states that are degenerate with them. Those within 0.3 eV can differ, since a flatter band nearby can outweigh that state.", "The rest of the states lies in shells that aren't named, such as most elements' outer s, or in no orbital, as between the atoms."], "caution": "Some of these results are doubtful; see the notes after them.", "values": {"filled_shells": {"C 2p": {"electrons_per_atom": 2.7, "centre_eV": -5.68, "lower_mark_eV": -9.7, "upper_mark_eV": -2.1}, "H 1s": {"electrons_per_atom": 0.7, "centre_eV": -6.15, "lower_mark_eV": -10.2, "upper_mark_eV": -4.0}, "N 2p": {"electrons_per_atom": 3.4, "centre_eV": -4.39, "lower_mark_eV": -8.4, "upper_mark_eV": -1.7}, "S 3p": {"electrons_per_atom": 3.5, "centre_eV": -4.78, "lower_mark_eV": -9.0, "upper_mark_eV": -1.4}, "Cl 3p": {"electrons_per_atom": 5.1, "centre_eV": -4.17, "lower_mark_eV": -7.4, "upper_mark_eV": -2.3}}, "shares_within_0.3_eV_of_the_valence_band_top_percent": {"S 3p": 48, "N 2p": 47, "C 2p": 2, "the rest": 3}, "shares_within_0.3_eV_of_the_conduction_band_bottom_percent": {"S 3p": 63, "N 2p": 31, "C 2p": 2, "the rest": 3}, "shares_of_the_highest_filled_state_percent": {"S 3p": 47, "N 2p": 46, "C 2p": 2, "Cl 3p": 1, "the rest": 3}, "shares_of_the_lowest_empty_state_percent": {"S 3p": 65, "N 2p": 30, "C 2p": 2, "the rest": 3}}, "structure": {"cell": {"a": 5.827, "b": 13.282, "c": 11.446, "beta": 96.37}, "sites": [["C", "2a", 0.0086, 0, 0.1611], ["C", "2a", 0.015, 0.6772, 0.1021], ["C", "2a", 0.0472, 0.2514, 0.323], ["C", "2a", 0.0556, 0.3769, 0.1581], ["C", "2a", 0.0642, 0.5727, 0.9219], ["C", "2a", 0.0661, 0.0995, 0.9875], ["C", "2a", 0.1431, 0.1733, 0.3928], ["C", "2a", 0.1543, 0.2901, 0.2293], ["C", "2a", 0.2226, 0.9535, 0.1576], ["C", "2a", 0.2759, 0.0492, 0.9846], ["C", "2a", 0.3106, 0.8791, 0.2467], ["C", "2a", 0.3543, 0.1319, 0.3709], ["C", "2a", 0.3577, 0.9791, 0.0686], ["C", "2a", 0.3615, 0.2442, 0.2074], ["C", "2a", 0.461, 0.0502, 0.4445], ["C", "2a", 0.4636, 0.1677, 0.2768], ["H", "2a", -0.0065, 0.8554, 0.9335], ["H", "2a", 0.0966, 0.9065, 0.8064], ["H", "2a", 0.0486, 0.6436, 0.1897], ["H", "2a", 0.0544, 0.1432, 0.4633], ["H", "2a", 0.0975, 0.4803, 0.7703], ["H", "2a", 0.116, 0.7838, 0.6589], ["H", "2a", 0.1165, 0.2351, 0.8915], ["H", "2a", 0.1737, 0.7127, 0.0806], ["H", "2a", 0.1834, 0.4371, 0.1564], ["H", "2a", 0.2282, 0.6103, 0.9181], ["H", "2a", 0.3742, 0.6349, 0.7416], ["H", "2a", 0.5241, 0.944, 0.0652], ["N", "2a", 0.1735, 0.8453, 0.324], ["N", "2a", 0.3261, 0.519, 0.5719], ["N", "2a", 0.3434, 0.0103, 0.5263], ["N", "2a", 0.4713, 0.347, 0.7527], ["S", "2a", 0.2245, 0.4288, 0.4864], ["S", "2a", 0.2913, 0.7626, 0.4169], ["S", "2a", 0.3835, 0.2688, 0.6499], ["S", "2a", 0.475, 0.9207, 0.6028], ["Cl", "2a", 0.4373, 0.0731, 0.8687], ["Cl", "2a", 0.4989, 0.2859, 0.0895]], "relaxed_in": "r²SCAN+rVV10", "starting_structure": "a measured one from the Crystallography Open Database"}, "ground_state": {"method": "r²SCAN+rVV10", "program": "our DFT code", "energy_above_hull_meV_per_atom": 313, "magnetic_order": "none"}, "notes_on_the_results": {"notes": ["What a shell has below the lowest energy that is counted, as in the 2s bands of N, O and F, is left out, so its count can be short. That limit may run through a band here, so the marks and centres of H 1s may depend on it.", "The remaining notes are on the crystal's structure and ground state.", "In our tests on crystals of molecules, so narrow a gap in r²SCAN+rVV10 was typically 25 to 40% narrower than HSE06's, which may itself be too narrow."]}, "run_times": {"this_property": ["Our DFT code, r²SCAN+rVV10 single point with density of states (76 atoms, 45 k-points, 250-point k-mesh for the density of states): 11 min on 16 vCPUs (Intel Xeon)."]}}